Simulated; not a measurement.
{"step": "TaH2(NH2)Cp2* + H* → TaH(NH2)Cp2* + H2*", "abbreviations": {"Cp": "cyclopentadienyl, C5H5"}, "face": "ε-TaN(10-11)", "about": "Part of a network of reactions for the thermal atomic layer deposition of TaN on itself. The slab was cut from the crystal at rev-vdW-DF2's lattice (a = 5.210, c = 2.913 Å), and is 9.2 Å thick, with its lowest 58% of atoms held and N outermost. In rev-vdW-DF2 it had the lowest surface energy of 12 endings with the film's own formula, of 4 low-index faces that aren't polar, each in its smallest cell. In rev-vdW-DF2's tests of this slab with Cl, CO and an adatom, a finer k-mesh than the energies' moved an energy of adsorption by up to 0.02 eV (0.7%), a wider cell (where the site was the same) by 0.006 eV (0.3%), and more held layers by 0.03 eV (1.1%), where the percentages are of those energies' mean size. Vibrations are taken on a rigid slab, so by the reduced mass the stretch of a bond to one of its N, other than H's, can be a quarter or more too low. The film is taken to be this form of the crystal, though it may grow in another, or be amorphous.", "method": "Plane-wave PAW DFT in our DFT code. rev-vdW-DF2 made the structures and vibrations, from starts that learned potentials proposed, and r²SCAN+rVV10, optB88-vdW and RPBE are single points on those structures. optB88-vdW is close kin to rev-vdW-DF2, so their agreement shows little, and RPBE has no dispersion, so it binds large fragments too weakly. A star marks what is adsorbed. Each fragment is alone in its cell on a clean face, where a film that grows is crowded and rough. Energies are electronic, with no zero-point energy unless they say so. The slab is Ta84N84, with its lowest 98 atoms held, in a cell of 1.96 nm² by 27.5 Å, with a dipole correction. Its k-mesh is 2×2 shifted for structures and 2×2 shifted for energies, which are extrapolated from a Gaussian smearing of 0.2 eV. Each energy had a search for lower electronic states. rev-vdW-DF2's also tested for a magnet, and the other methods have spin only where it found one. Reactants and products are each at their lowest found, and apart, from runs that aren't among those timed here. For a metal complex that any cycle doses, a whole silane, H2, O2, O3 and N2O, that is only among the forms in which it lands from the gas.", "search": "The learned potential PET-MAD began 36 scans and 80 guesses with the bonds half made, and refined the lowest. Another learned potential climbed from 32 copies of the lowest tops.", "known_errors": ["Against 9 binding energies of H, O and small molecules on Ru, Rh and Ir, derived from measurements, the mean absolute error was 0.33 eV (29% of the mean size) in rev-vdW-DF2, 0.49 (43%) in r²SCAN+rVV10, 0.33 (29%) in optB88-vdW and 0.29 (25%) in RPBE. In rev-vdW-DF2, all of them were too strong. RPBE's error is mostly that of NH₃ and two alkanes, which it binds too weakly or not at all. In rev-vdW-DF2, 7 differences between them of over 0.2 eV (0.61 on average) were 25% off, and 100% had the right sign. So rev-vdW-DF2 missed our pass mark (0.2 eV and 25%, with differences under 50% off and 85% right in sign). Trends between faces are barely tested. No measured case had a halogen, a precursor or a large ligand, or was on Mo or a compound.", "In all 26 whole reactions that were checked against tabulated enthalpies (of metal halides, carbonyls and RuO₄), all four methods put the way from the gaseous precursor to the film too far uphill, by a mean 1.6 to 1.9 eV a molecule (47% to 57% of the mean size). Their spread doesn't show this error, and how it's shared among the steps is unknown.", "A random 162 steps were searched again on PET-MAD alone, about three times as hard and from another seed. In rev-vdW-DF2 its top was over 0.1 eV lower (about 14% of a typical barrier) in 24, and that much higher in 11. Only 10 of the lower ones were converged saddles that lead to the products, and those were at most 0.5 eV lower.", "As a test of the program alone, VASP made r²SCAN+rVV10 single points on the same structures for 1099 steps of smaller fragments without spin. Its barriers differed from our DFT code's by a mean 0.004 eV (0.6% of their mean size), and by at most 0.03."], "outcome": "Its barrier is unknown, which doesn't show that the step is slow. DFT converged no saddle on the lowest proposed path, and gave no sound estimate of its top.", "notes": ["H2* has no energy, as it relaxed to 2 H*.", "Whatever has over nine atoms other than H is in a wider cell than the rest. Each energy is taken against its own cell's clean slab."], "doubts": ["Some of these results are doubtful; see the notes after them."], "notes_on_the_results": {"doubts": ["TaH(NH2)Cp2* has a ring that lies on the slab, and holds its Ta by only one carbon, so it's well on the way to splitting."]}, "run_times": ["a search for a fragment's poses with the learned potential PET-MAD (194 atoms): 2,933 s on 16 vCPUs (AMD EPYC).", "a search for a step's saddles with the learned potential PET-MAD (195 atoms): 9,578 s on 16 vCPUs (AMD EPYC).", "rev-vdW-DF2 search for a saddle and its ends in our DFT code, with the learned potential PET-MAD choosing the steps, 2 runs (195 atoms): 11,261 to 38,881 s each on 16 vCPUs (Intel Xeon).", "rev-vdW-DF2 relaxation of a slab in our DFT code (168 atoms): 202 s on 16 vCPUs (Intel Xeon).", "a run of our DFT code that needed more memory (168 atoms): 312 s on 16 vCPUs (AMD EPYC).", "rev-vdW-DF2 single point on a slab in our DFT code, with a search for lower electronic states (168 atoms): 890 s on 32 vCPUs (AMD EPYC).", "r²SCAN+rVV10 single point on a slab in our DFT code, with a search for lower electronic states (168 atoms): 1,000 s on 16 vCPUs (Intel Xeon).", "optB88-vdW single point on a slab in our DFT code, with a search for lower electronic states (168 atoms): 496 s on 16 vCPUs (Intel Xeon).", "RPBE single point on a slab in our DFT code, with a search for lower electronic states (168 atoms): 431 s on 16 vCPUs (Intel Xeon).", "rev-vdW-DF2 single point on a slab in our DFT code, with a search for lower electronic states (168 atoms): 192 s on 16 vCPUs (AMD EPYC).", "searches for saddles and their ends with a learned potential, and not DFT (195 atoms): 40 s on one shared H100.", "rev-vdW-DF2 relaxation of a held top in our DFT code, with the learned potential PET-MAD choosing the steps (195 atoms): 979 s on 16 vCPUs (AMD EPYC)."]}